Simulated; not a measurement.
{"material": "amorphous Sn₅₉Zn₄₁ oxide", "family": "amorphous oxide semiconductors", "design": {"base": "Sn", "second": "Zn", "second_percent": 41, "third": null, "third_percent": 0, "fourth": null, "fourth_percent": 0}, "nominal_atomic_percent": {"O": 61.39, "Sn": 22.78, "Zn": 15.83}, "method": "One cell of this glass, which learned potentials quenched from the melt and DFT then relaxed. One cell's values scatter about the glass's. Springs kept the hot anions from pairing. So fast a quench leaves more disorder than a real glass has, and the composition may really crystallise or unmix. VASP then calculated the cells in r²SCAN+rVV10 at one k-point, without spin. A learned potential proposes how the ions follow a strain or a field, and directions in which it slides are pinned. That can leave one cell's modulus a fifth too high. The moduli are Voigt's averages, an upper bound. Neighbours are counted within 1.32 times the cation's usual distance to its three nearest anions, and their means are over the cations. The mean bond length averages each kind of bond's median. The formation energy is from the elements' crystals and molecules, with no correction. The electrons' responses are plain r²SCAN's. The spectrum is of independent electrons on a finer mesh, with the empty bands raised by HSE06's shift. Tauc's line is fitted where α is 30,000 to 200,000 per cm, and no gap is given where it ends well below the cells' lowest transitions. The index is at 633 nm, from ε∞ in a finite field, with that spectrum's dispersion.", "check_against_measurements": {"summary": "Against measurements on dense films and bulk glasses of oxides and oxynitrides, this method's mean error, and its root-mean-square error in a change, were: density 1% low and 5% (45 cases); Young's modulus 18% low and 21% (29 cases); index 1% high and 3% (34 cases); dielectric constant κ 3% low and 37% (76 cases); Tauc gap 13% low and 23% (31 cases, and 1 with no value). Over amorphous materials of all sorts, they were 1% high and 2% for 50 bond lengths, and 1% high and 13% for 53 coordination numbers. No formation energy or thermal conductivity was compared.", "properties": {"density": {"bar": "met", "least_change_taken_as_resolved": "12%"}, "Young's modulus": {"bar": "missed, with an error in a change of 21% (23% among films), against a bar of 11% and 64% for predicting no change", "least_change_taken_as_resolved": "26%"}, "refractive index": {"bar": "missed, with an error in a change of 4.1% among films, against a bar of 3.5% and 19% for predicting no change", "least_change_taken_as_resolved": "7%"}, "dielectric constant κ": {"bar": "missed, with an error in a change of 37% (45% among films), against a bar of 15% and 90% for predicting no change", "least_change_taken_as_resolved": "57%"}, "mean bond length": {"bar": "missed, with an error in a change of 2.7% among films, against a bar of 2% and 22% for predicting no change", "least_change_taken_as_resolved": "4%"}, "mean coordination number": {"bar": "missed, with an error in a change of 13% (15% among films), against a bar of 10% and 69% for predicting no change", "least_change_taken_as_resolved": "17%"}}}, "atoms_in_the_cell": {"O": 62, "Sn": 23, "Zn": 16}, "density_g_per_cm3": 6.458, "youngs_modulus_gpa": 118.726, "mean_coordination": 5.308, "mean_bond_length_angstrom": 2.046, "formation_energy_ev_per_atom": -1.701, "bulk_modulus_gpa": 119.938, "shear_modulus_gpa": 44.466, "failures": [], "structure_from_the_learned_potential": {"cubic_cell_side_angstrom": 10.715, "positions_angstrom": {"O": [[9.178, 5.677, 0.391], [1.102, 9.865, 2.051], [1.666, 6.829, 1.247], [1.103, 5.849, 9.625], [2.876, 4.678, 2.222], [3.395, 4.745, 7.901], [4.696, 7.74, 0.959], [6.619, 8.159, 9.86], [6.871, 6.323, 2.26], [8.602, 3.483, 2.319], [7.037, 0.022, 10.039], [3.153, 1.782, 1.94], [1.031, 8.656, 10.22], [4.227, 6.658, 3.294], [2.412, 10.238, 6.434], [7.745, 1.582, 7.7], [8.354, 4.84, 8.594], [0.438, 3.842, 1.092], [7.176, 9.501, 1.617], [6.385, 6.497, 7.983], [10.585, 0.579, 7.499], [5.951, 9.82, 7.441], [0.568, 3.935, 3.899], [2.82, 8.859, 3.861], [3.245, 4.519, 5.026], [5.747, 3.852, 7.358], [8.514, 8.894, 4.134], [8.621, 9.257, 7.169], [5.7, 3.977, 2.292], [9.91, 1.542, 4.998], [2.029, 0.513, 9.28], [4.757, 10.453, 3.292], [9.59, 10.491, 9.909], [4.255, 2.232, 4.548], [5.857, 8.03, 5.211], [9.493, 0.595, 2.428], [9.664, 8.113, 1.772], [0.706, 5.401, 6.916], [9.099, 5.723, 3.664], [0.872, 8.22, 7.513], [6.356, 5.331, 5.072], [5.546, 2.469, 9.916], [6.55, 1.371, 1.783], [4.587, 10.588, 9.591], [3.842, 5.48, 10.624], [8.395, 2.242, 10.617], [7.037, 2.835, 4.434], [3.42, 7.805, 8.994], [3.208, 7.177, 6.331], [1.975, 2.446, 6.681], [3.54, 9.937, 0.96], [6.99, 0.448, 5.098], [2.894, 3.096, 9.974], [1.706, 1.356, 3.996], [0.918, 6.93, 4.478], [9.244, 7.607, 9.333], [8.939, 6.397, 6.232], [0.341, 9.752, 4.971], [4.428, 1.571, 7.452], [6.293, 5.032, 10.54], [8.911, 3.86, 6.162], [10.588, 2.99, 9.043]], "Sn": [[8.192, 1.973, 5.816], [10.523, 7.198, 0.191], [6.006, 0.977, 8.532], [0.954, 0.886, 5.822], [1.833, 8.485, 5.559], [7.344, 5.166, 6.8], [10.206, 9.536, 3.153], [5.624, 9.505, 0.371], [10.423, 5.408, 5.145], [4.822, 4.216, 9.25], [2.632, 3.168, 3.522], [8.223, 0.494, 0.931], [2.746, 10.664, 2.8], [3.912, 3.206, 6.391], [2.066, 4.617, 0.333], [5.831, 1.38, 3.63], [2.853, 8.165, 0.217], [7.241, 9.275, 5.769], [7.611, 6.337, 9.732], [0.539, 9.985, 8.83], [7.316, 4.647, 3.416], [5.023, 5.775, 1.616], [2.199, 6.417, 7.94]], "Zn": [[10.03, 4.886, 2.234], [5.283, 8.105, 8.169], [4.56, 6.142, 5.176], [9.714, 7.679, 7.327], [9.297, 1.529, 8.895], [8.081, 9.344, 9.025], [10.122, 4.419, 7.909], [4.756, 8.559, 3.777], [9.6, 3.729, 10.617], [3.391, 1.251, 0.012], [2.283, 6.522, 3.156], [7.839, 7.879, 2.627], [6.727, 3.077, 0.757], [3.456, 10.63, 7.937], [9.984, 2.371, 3.223], [1.641, 2.384, 8.601]]}}, "structure_relaxed_by_dft": {"cubic_cell_side_angstrom": 10.703, "positions_angstrom": {"O": [[9.177, 5.665, 0.401], [1.093, 9.873, 2.045], [1.666, 6.818, 1.246], [1.104, 5.839, 9.612], [2.887, 4.674, 2.208], [3.403, 4.748, 7.878], [4.693, 7.72, 0.94], [6.618, 8.146, 9.852], [6.859, 6.304, 2.24], [8.6, 3.484, 2.314], [7.024, 0.023, 10.023], [3.157, 1.789, 1.935], [1.033, 8.648, 10.213], [4.217, 6.664, 3.284], [2.412, 10.229, 6.42], [7.735, 1.578, 7.689], [8.337, 4.843, 8.589], [0.449, 3.831, 1.108], [7.187, 9.478, 1.615], [6.323, 6.441, 8.005], [10.571, 0.583, 7.491], [5.945, 9.806, 7.428], [0.572, 3.947, 3.896], [2.809, 8.859, 3.86], [3.245, 4.52, 5.012], [5.751, 3.823, 7.33], [8.498, 8.886, 4.132], [8.615, 9.243, 7.166], [5.678, 3.963, 2.301], [9.905, 1.545, 4.989], [2.024, 0.512, 9.271], [4.758, 10.441, 3.285], [9.584, 10.482, 9.912], [4.259, 2.231, 4.544], [5.84, 8.014, 5.219], [9.473, 0.6, 2.438], [9.664, 8.093, 1.779], [0.703, 5.399, 6.907], [9.075, 5.734, 3.663], [0.873, 8.214, 7.51], [6.355, 5.33, 5.062], [5.532, 2.474, 9.891], [6.54, 1.362, 1.776], [4.578, 10.563, 9.58], [3.848, 5.469, 10.601], [8.379, 2.237, 10.605], [7.034, 2.835, 4.43], [3.411, 7.795, 8.978], [3.2, 7.172, 6.316], [1.966, 2.455, 6.663], [3.533, 9.924, 0.965], [6.995, 0.443, 5.084], [2.89, 3.091, 9.95], [1.708, 1.36, 3.988], [0.903, 6.932, 4.476], [9.236, 7.596, 9.329], [8.904, 6.406, 6.226], [0.333, 9.748, 4.969], [4.415, 1.56, 7.436], [6.296, 5.012, 10.54], [8.915, 3.858, 6.162], [10.579, 2.996, 9.045]], "Sn": [[8.191, 1.972, 5.808], [10.52, 7.188, 0.196], [5.994, 0.978, 8.521], [0.955, 0.888, 5.813], [1.821, 8.48, 5.555], [7.33, 5.158, 6.795], [10.191, 9.53, 3.15], [5.623, 9.491, 0.382], [10.399, 5.405, 5.142], [4.844, 4.236, 9.22], [2.636, 3.171, 3.514], [8.218, 0.49, 0.925], [2.745, 10.656, 2.792], [3.906, 3.202, 6.379], [2.068, 4.602, 0.322], [5.831, 1.38, 3.625], [2.852, 8.157, 0.213], [7.234, 9.259, 5.763], [7.601, 6.33, 9.744], [0.535, 9.976, 8.827], [7.305, 4.638, 3.404], [5.001, 5.76, 1.619], [2.196, 6.411, 7.925]], "Zn": [[10.024, 4.898, 2.235], [5.272, 8.087, 8.146], [4.564, 6.152, 5.167], [9.709, 7.661, 7.333], [9.288, 1.537, 8.884], [8.071, 9.337, 9.017], [10.11, 4.426, 7.919], [4.749, 8.559, 3.777], [9.593, 3.707, 10.633], [3.392, 1.26, 0.006], [2.268, 6.513, 3.159], [7.844, 7.839, 2.638], [6.701, 3.072, 0.747], [3.453, 10.598, 7.929], [9.994, 2.375, 3.207], [1.639, 2.38, 8.589]]}}, "run_times": ["melt and quench on the learned potential PET-MAD-S 1.6 (with VASP's single points, to correct its pressure), 6 runs (101 atoms): 2,566 to 8,201 s each on 16 vCPUs (AMD EPYC, Intel Xeon).", "r²SCAN+rVV10 relaxation in VASP, 6 runs (101 atoms): 639 to 5,220 s each on 16 vCPUs (AMD EPYC, Intel Xeon).", "r²SCAN response to a field in VASP, 4 runs (101 atoms): 1,847 to 2,637 s each on 16 vCPUs (AMD EPYC).", "r²SCAN+rVV10 force constants in VASP, 4 runs (101 atoms): 1,510 to 3,048 s each on 16 vCPUs (AMD EPYC).", "r²SCAN+rVV10 elastic constants in VASP, 6 runs (101 atoms): 2,369 to 3,392 s each on 16 vCPUs (AMD EPYC, Intel Xeon).", "HSE06 levels in VASP, 4 runs (101 atoms): 202 to 362 s each on 16 vCPUs (AMD EPYC, Intel Xeon).", "r²SCAN optical spectrum in VASP, 4 runs (101 atoms): 1,348 to 2,323 s each on 16 vCPUs (AMD EPYC, Intel Xeon)."]}